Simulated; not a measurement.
{"material": "amorphous Si₄₉Te₅₁", "nominal_atomic_percent": {"Si": 49.0, "Te": 51.0}, "how_its_cells_were_made": "A learned potential (a NEP) cooled 6 melts of about 100 atoms (starting temperature 1200 K) at 0.7 K/ps, under 0.3 GPa, and another, PET-MAD, annealed them. VASP, in r²SCAN+rVV10 without spin, then relaxed each glass's atoms and volume at 0 K. The melts were cooled under a load, which was chosen to bring six trial glasses near their measured densities. So fast a quench leaves more disorder than a real glass has, and the composition may really crystallise or unmix.", "cells": 6, "density": {"method": "The volume that VASP's r²SCAN+rVV10 gave after the learned potential's quench.", "known_error": "It was about 4% under the measured density in 32 chalcogenide glasses and films.", "g_per_cm3": 4.08}, "thermal_conductivity": {"method": "Calculated by the harmonic theory of Allen and Feldman, in r²SCAN+rVV10 without spin, by our plane-wave PAW DFT code. That relaxed each cell's atoms again at its volume, to 0.003 eV/Å, and found its force constants by perturbation theory, at 300 eV and Γ. They were interpolated to 4×4×4 wavevectors, with the long-ranged forces of the Born charges. Those forces are left out in cell 5, where the filled and empty levels at that k-point, which may be a defect's, lie within 0.5 eV, and the levels there are smeared by 0.05 eV. A mode's diffusivity sums its couplings to the others by the heat flux, and we gave that sum's delta function a Gaussian's standard deviation of 0.46 to 0.49 meV, which is four spacings of the lower half of the modes. The modes have Bose–Einstein statistics, and the structure is frozen at every temperature. Anharmonicity, the long free paths of sound waves, any electrons' heat and a film's interfaces are left out.", "known_error": "It usually reads low, and it failed its check on changes. For about 35 chalcogenide glasses and films at room temperature, it gave a median of about 0.75 of the measured value, and 0.6 to 1.15 for eight in ten. Most bulk selenides read about 0.7, as did Ge₂Sb₂Te₅, the best-measured film, while one laboratory's films and two Te-rich glasses mostly read high. It followed the changes among bulk Ge–Ga–Se glasses, but among like tellurides it did worse than assuming none. Other temperatures are unchecked, and many such glasses soften or crystallise below 600 K.", "numerical_tests": "In tests on about ten chalcogenide cells, another k-point moved the value at 300 K by up to 4%, and the recommended 500 eV by about 1% at most. Leaving out the Born charges' forces lowered it by 2 to 6%. VASP's force constants, with our own sum, gave 7% more in one cell. Twice the atoms moved GeSe₂'s by −1 ± 3%.", "at_300_k_w_per_m_k": 0.135, "its_standard_error_over_the_cells": 0.003, "by_cell_at_300_k_w_per_m_k": {"1": 0.145, "2": 0.138, "3": 0.122, "4": 0.136, "5": 0.135, "6": 0.136}, "thermal_diffusivity_at_300_k_mm2_per_s": 0.117, "by_temperature_w_per_m_k": {"100 K": 0.114, "150 K": 0.124, "200 K": 0.13, "250 K": 0.133, "300 K": 0.135, "400 K": 0.138, "500 K": 0.139, "600 K": 0.139}}, "minimum_thermal_conductivity": {"method": "Cahill and Pohl's formula, for comparison, with the speeds of sound from Voigt's averages of VASP's r²SCAN+rVV10 elastic constants. For those a learned potential proposed how the ions follow a strain.", "known_error": "It reads high. For about 35 chalcogenides, the value at 300 K was a median 1.3 times the measured one, and 1.1 to 2.1 for eight in ten. Such cells' Young's moduli average about 14% under the measured ones, so the speeds are probably a little low.", "longitudinal_and_transverse_speeds_km_per_s": [2.85, 1.61], "at_300_k_w_per_m_k": 0.33, "at_high_temperature_w_per_m_k": 0.33}, "thermodynamics": {"method": "Our harmonic sums over the same r²SCAN+rVV10 modes of our DFT code, at constant volume.", "known_error": "They weren't checked against measurements. They leave out anharmonicity, expansion, the glass transition and the configurational entropy.", "heat_capacity_j_per_g_k": {"100 K": 0.182, "150 K": 0.225, "200 K": 0.254, "250 K": 0.272, "300 K": 0.283, "400 K": 0.296, "500 K": 0.303, "600 K": 0.307}, "vibrational_entropy_at_300_k_j_per_k_and_mole_of_atoms": 35.8, "zero_point_energy_mev_per_atom": 37.8}, "vibrations": {"method": "Our sums over the same harmonic r²SCAN+rVV10 modes and Allen–Feldman diffusivities of our DFT code, with the cells pooled. A participation ratio is 1 where all atoms share a mode's energy equally.", "known_error": "They weren't checked against measurements. In four cells of various glasses, VASP's wavenumbers agreed within about 5 cm⁻¹ (root mean square). So small a cell describes the lowest band poorly, and overstates a localised mode's participation ratio.", "columns": ["per cent of the modes", "their mean diffusivity in mm²/s", "per cent of the conductivity at 300 K", "their mean participation ratio at Γ", "per cent of the infrared intensity at Γ, by the Born charges of cells 1, 2, 3, 4 and 6"], "by_wavenumber_per_cm": {"0 to 50": [13.8, 0.292, 38.4, 0.24, 1.5], "50 to 100": [25.7, 0.156, 37.9, 0.3, 5.3], "100 to 150": [11.4, 0.068, 7.2, 0.22, 4.6], "150 to 200": [6.3, 0.052, 3.0, 0.18, 6.1], "200 to 250": [4.6, 0.058, 2.3, 0.2, 8.4], "250 to 300": [5.4, 0.038, 1.7, 0.16, 14.7], "300 to 350": [9.5, 0.061, 4.5, 0.13, 33.2], "350 to 400": [9.2, 0.051, 3.5, 0.13, 15.2], "400 to 450": [6.3, 0.022, 1.0, 0.11, 6.4], "450 to 500": [6.2, 0.015, 0.6, 0.09, 3.8], "500 to 550": [1.6, 0.002, 0.0, 0.04, 0.7]}}, "dielectric_response": {"method": "Perturbation theory in r²SCAN+rVV10 by our DFT code, on one shifted k-point, with the ions' part from the harmonic modes at Γ. One soft mode can dominate that part in a cell, so these are medians over cells 1, 2, 3, 4 and 6.", "known_error": "These weren't checked against measurements, and defect levels in a quenched cell's gap can inflate them. In 99 chalcogenide cells the electronic constant was a median 6% above that of a method in VASP, and the static one 9%. In cells 1, 2, 3, 4 and 6, the program warned that the k-points may be too few for this response.", "electronic_dielectric_constant": 9.96, "static_dielectric_constant": 13.0, "mean_born_charges_e": {"Si": 1.02, "Te": -0.98}}, "run_times": ["r²SCAN+rVV10 relaxation, perturbation theory with a field and Allen–Feldman sums in our DFT code, 5 runs (100 atoms): 693 to 903 s each on 16 vCPUs (AMD EPYC).", "r²SCAN+rVV10 relaxation, perturbation theory and Allen–Feldman sums in our DFT code (100 atoms): 799 s on 16 vCPUs (AMD EPYC)."]}